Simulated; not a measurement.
{"formula": "Sc4FeAg3", "space_group": "P4/mmm", "property": "relaxed structure and formation energy", "method": {"name": "r²SCAN", "program": "dft", "known_error": "On magnetic metals in our tests, it missed measured formation enthalpies by 0.08 eV per atom and volumes by 2% on average. Its competing phases and elements may have used any of our builds. Put on one zero, their energies agreed within 0.13 meV per atom in nine of ten, but about one magnetic run in fifty ended in another state."}, "notes": ["A learned potential took the relaxation's first steps, and DFT finished it. No distortion of lower symmetry was looked for, except any that an order of spins or orbitals brings, so the crystal may be unstable against one.", "The hull is built from a list of measured and predicted phases of these elements, in the same method. Most of those were relaxed by a learned potential and then loosely by DFT, which in a few left the potential's cell as it was.", "In our tests the cohesive energies of 22 transition metals missed by 0.4 eV per atom on average, and a compound carries its elements' errors in proportion.", "The states at the Fermi level are averaged over about 0.1 eV.", "A label such as Sc1 counts that element's sites, in the structure's order.", "The formation energy is relative to hcp Sc (ferromagnetic in r²SCAN, unlike the real metal; the moments lower that metal by about 40 meV per Sc atom), ferromagnetic bcc Fe and fcc Ag.", "Our list of phases has no other structure of this formula, so none was compared.", "r²SCAN puts the magnetic metals Cr, Fe and Co too low in energy beside many of their compounds, so one that has been made can seem unstable, most of all where that element is among its competing phases. In our tests, the formation energies of CoSb, Co₂P, Zr₂Co, HfCo₂, FeGe, FeSi and Cr₃Si lay about 0.1 to 0.2 eV per atom above measured ones, but those of Pt's alloys with Cr or Fe (CrPt₃, FePt, FePt₃ and Fe₃Pt) lay about as far below.", "r²SCAN can give a metal moments that are too large, or that the real one lacks, and can choose the wrong order."], "structure": {"cell": {"a": 3.307, "c": 13.951}, "sites": [["Sc", "2g", 0, 0, 0.11], ["Sc", "2g", 0, 0, 0.3711], ["Fe", "1c", 0.5, 0.5, 0], ["Ag", "1d", 0.5, 0.5, 0.5], ["Ag", "2h", 0.5, 0.5, 0.2428]], "relaxed_in": "r²SCAN", "before_relaxation": {"source": "a calculated one from the Alexandria database", "space_group": "P4/mmm", "cell": {"a": 3.253, "c": 14.301}, "sites": [["Sc", "2g", 0, 0, 0.1036], ["Sc", "2g", 0, 0, 0.371], ["Fe", "1c", 0.5, 0.5, 0], ["Ag", "1d", 0.5, 0.5, 0.5], ["Ag", "2h", 0.5, 0.5, 0.2391]]}}, "values": {"formation_energy_eV_per_atom": -0.183, "energy_above_hull_meV_per_atom": 50, "cohesive_energy_eV_per_atom": 3.86, "band_gap_eV": 0.0, "states_at_fermi_level_per_eV_per_atom": 0.86, "unenhanced_sommerfeld_coefficient_mJ_per_K2_per_mol_of_atoms": 2.02, "density_g_per_cm3": 6.09, "volume_Å3_per_atom": 19.07, "magnetic_order": "ferromagnetic", "kind_of_order_is_decided_in_this_method": true, "net_moment_μB_per_formula_unit": 1.01, "dimensions_of_bonding": 3, "is_polar": false, "nearest_neighbours_Å": {"Sc–Fe": 2.8, "Sc–Ag": 2.94}, "neighbours": {"Sc1": "4 Fe at 2.80 Å, 4 Ag at 2.98 Å and 6 Sc (1 at 3.07, 4 at 3.31 and 1 at 3.64 Å)", "Sc2": "8 Ag (4 at 2.94 and 4 at 2.95 Å) and 6 Sc (4 at 3.31, 1 at 3.60 and 1 at 3.64 Å)", "Fe": "8 Sc at 2.80 Å, 4 Fe at 3.31 Å and 2 Ag at 3.39 Å", "Ag1": "8 Sc at 2.95 Å and 4 Ag at 3.31 Å", "Ag2": "8 Sc (4 at 2.94 and 4 at 2.98 Å), 4 Ag at 3.31 Å and 1 Fe at 3.39 Å"}, "lowest_mixture_of_other_formulas": [{"formula": "ScAg", "space_group": "Pm-3m", "share_of_atoms": 0.625, "formation_energy_eV_per_atom": -0.266, "structure_is_from": "the Materials Project"}, {"formula": "Sc2Ag", "space_group": "Fd-3m", "share_of_atoms": 0.188, "formation_energy_eV_per_atom": -0.195, "structure_is_from": "Alexandria"}, {"formula": "ScFe2", "space_group": "Fd-3m", "share_of_atoms": 0.188, "formation_energy_eV_per_atom": -0.164, "structure_is_from": "the Materials Project"}], "energy_above_that_mixture_meV_per_atom": 50}, "run_times": {"relaxation_and_ground_state": ["The learned potential PET-OMat, first guess at the structure, which DFT may not use (8 atoms): 12 s on 4 vCPUs (Intel Xeon).", "r²SCAN single point, 6 runs (spin-polarised): from 13 s (8 atoms, 64 k-points) to 43 s (8 atoms, 200 k-points, light settings) on 4 vCPUs (AMD EPYC), summing to 3.1 min.", "r²SCAN single point (16 atoms, 128 k-points, spin-polarised, light settings): 24 s on 16 vCPUs (AMD EPYC).", "r²SCAN relaxation, 2 runs (spin-polarised, 5 steps): 13 s (8 atoms, 256 k-points) and 29 s (16 atoms, 128 k-points) on 16 vCPUs (AMD EPYC).", "r²SCAN relaxation (8 atoms, 256 k-points, 6 steps): 22 s on 4 vCPUs (AMD EPYC).", "r²SCAN single point, 7 runs: from 8 s (8 atoms, 256 k-points, light settings) to 35 s (8 atoms, 576 k-points, spin-polarised) on 4 vCPUs (AMD EPYC), summing to 3.1 min.", "r²SCAN single point, 5 runs (spin-polarised): from 17 s (16 atoms, 128 k-points, light settings) to 51 s (32 atoms, 64 k-points, light settings) on 16 vCPUs (AMD EPYC), summing to 2.5 min.", "r²SCAN single point with band energies (8 atoms, 576 k-points, bands at 162 k-points, spin-polarised): 17 s on 16 vCPUs (AMD EPYC).", "Together these used 89 vCPU-minutes."]}}